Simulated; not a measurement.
{"formula": "Y3SbS6", "space_group": "Cmc2_1", "property": "electric field gradients and quadrupole couplings", "method": {"name": "r²SCAN", "program": "dft", "known_error": "In our tests on 74 crystals, 83 quadrupole couplings of various elements lay typically 10% from the measured ones, and within 25% four times in five, though small ones can be far off."}, "notes": ["The gradients are for atoms at rest. Vzz is the tensor's principal value of largest size. A coupling is the size of eQVzz/h, for the isotope's tabulated quadrupole moment Q (Stone, IAEA, INDC(NDS)-0833, 2021). A site's number counts its element's sites in the structure's order.", "Spin–orbit coupling is left out, which can move the gradients at and beside Sb. In our tests it moved some heavy elements' by next to nothing, and Bi's in Bi₂Se₃ by over half.", "The remaining notes are on the crystal's structure and ground state.", "The gap in r²SCAN is typically 20 to 30% too narrow, by our tests."], "caution": "Some of these results are doubtful; see the notes after them.", "values": {"sites": {"Y1": {"Vzz_1e21_V_per_m2": -2.49, "asymmetry": 0.92}, "Y2": {"Vzz_1e21_V_per_m2": 6.39, "asymmetry": 0.83}, "Sb": {"Vzz_1e21_V_per_m2": -8.48, "asymmetry": 0.22, "Vzz_axis": "at 45° to its shortest bond (to S)", "isotope": "121Sb", "quadrupole_coupling_size_MHz": 111, "highest_NQR_line_MHz": 33.1}, "S1": {"Vzz_1e21_V_per_m2": 6.06, "asymmetry": 0.01, "isotope": "33S", "quadrupole_coupling_size_MHz": 10.2, "highest_NQR_line_MHz": 5.09}, "S2": {"Vzz_1e21_V_per_m2": 5.27, "asymmetry": 0.32, "isotope": "33S", "quadrupole_coupling_size_MHz": 8.85, "highest_NQR_line_MHz": 4.5}, "S3": {"Vzz_1e21_V_per_m2": -0.8, "asymmetry": 1.0, "isotope": "33S", "quadrupole_coupling_size_MHz": 1.35, "highest_NQR_line_MHz": 0.779}, "S4": {"Vzz_1e21_V_per_m2": 11.8, "asymmetry": 0.37, "isotope": "33S", "quadrupole_coupling_size_MHz": 19.8, "highest_NQR_line_MHz": 10.1}}}, "structure": {"cell": {"a": 10.589, "b": 13.339, "c": 6.809}, "sites": [["Y", "4a", 0, 0.0956, 0], ["Y", "8b", 0.1854, 0.3986, 0.0898], ["Sb", "4a", 0, 0.3215, 0.6115], ["S", "4a", 0, 0.269, 0.2277], ["S", "4a", 0, 0.4866, 0.8578], ["S", "8b", 0.1656, 0.0293, 0.2907], ["S", "8b", 0.1666, 0.2336, 0.8052]], "relaxed_in": "r²SCAN", "starting_structure": "a calculated one from the Alexandria database"}, "ground_state": {"method": "r²SCAN", "program": "dft", "energy_above_hull_meV_per_atom": 67, "magnetic_order": "none"}, "notes_on_the_results": {"notes": ["By Löwdin's projections, Sb's p orbital along the axis of Vzz holds 0.81 electrons, and the two across it 0.75 each on average. These counts move charge from anions to cations, so they compare only between sites with like neighbours, and to about 0.03 electron. In our tests an imbalance of under 0.2 electron followed the gradient poorly.", "Where the asymmetry is near 1, Vzz's sign and axis say little."]}, "run_times": {"this_property": ["r²SCAN single point with electric field gradients (20 atoms, 90 k-points): 39 s on 4 vCPUs (AMD EPYC).", "r²SCAN single point (20 atoms, 90 k-points): 57 s on 4 vCPUs (AMD EPYC).", "Together these used 6.4 vCPU-minutes."]}}